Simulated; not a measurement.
{"fragment": "SiH3OCH(CH2N(CH3)2)(CH3)", "formula": "SiC5H15NO", "face": "NiSi(010)", "about": "Part of a network of reactions for the thermal atomic layer deposition of NiSi on itself. The slab was cut from the crystal at rev-vdW-DF2's lattice (a = 5.156, b = 3.364, c = 5.600 Å), and is 6.7 Å thick, with its lowest 40% of atoms held and Ni and Si outermost. In rev-vdW-DF2 its surface energy is 16% above that of the lowest face that was tried, (111), at chemical potentials midway between those of the film's equilibria with its two neighbouring solids. In rev-vdW-DF2's tests of this slab with Cl, CO and an adatom, a finer k-mesh than the energies' moved an energy of adsorption by up to 0.01 eV (0.9%), a wider cell (where the site was the same) by 0.05 eV (3.9%), and more held layers by 0.03 eV (2.3%), where the percentages are of those energies' mean size. Large adsorbates in the wide cell also shift the top atoms sideways, by up to 0.5 Å, which those tests don't cover. ", "method": "Plane-wave PAW DFT. rev-vdW-DF2 made the structures and vibrations, from starts that learned potentials proposed, and r²SCAN+rVV10, optB88-vdW and RPBE are single points on those structures. optB88-vdW is close kin to rev-vdW-DF2, so their agreement shows little, and RPBE has no dispersion, so it binds large fragments too weakly. A star marks what is adsorbed. Each fragment is alone in its cell on a clean face, where a film that grows is crowded and rough. Energies are electronic, with no zero-point energy unless they say so. The slab is Ni40Si40, with its lowest 32 atoms held, in a cell of 1.16 nm² by 25 Å, with a dipole correction. Its k-mesh is 2×2 shifted for structures and 3×3 shifted for energies, which are extrapolated from a Gaussian smearing of 0.2 eV. Each energy had a search for lower electronic states. rev-vdW-DF2's also tested for a magnet, and the other methods have spin only where it found one. Free molecules and solids were relaxed in rev-vdW-DF2 too, in cells and meshes of their own, and each method has one cutoff for them and the slab. Atoms count as bonded within 1.22 times the sum of their covalent radii plus 0.1 Å, and hollows of different stacking aren't told apart. Wavenumbers are with the slab held still, so by the reduced mass the stretch of a bond to one of its atoms is too low, by up to about half where that atom is much the lighter.", "search": "The learned potential PET-MAD relaxed 112 starts, which were made by bringing the free molecule down onto the face, and as that could put its centre on the slab, 72 more that were docked. It then tried 96 changes to the lowest. Another learned potential relaxed 144 more starts. DFT relaxed 5 of the proposed structures.", "known_errors": ["Against 9 binding energies of H, O and small molecules on Ru, Rh and Ir, derived from measurements, the mean absolute error was 0.33 eV (29% of the mean size) in rev-vdW-DF2, 0.49 (43%) in r²SCAN+rVV10, 0.33 (29%) in optB88-vdW and 0.29 (25%) in RPBE. In rev-vdW-DF2, all of them were too strong. RPBE's error is mostly that of NH₃ and two alkanes, which it binds too weakly or not at all. In rev-vdW-DF2, 7 differences between them of over 0.2 eV (0.61 on average) were 25% off, and 100% had the right sign. So rev-vdW-DF2 missed our pass mark (0.2 eV and 25%, with differences under 50% off and 85% right in sign). Trends between faces are barely tested. No measured case had a halogen, a precursor or a large ligand, or was on Mo or a compound.", "A random 75 early fragments were searched again, about three times as hard and from another seed. In rev-vdW-DF2 that found a state over 0.1 eV lower (3% of a mean formation energy) in 6 of them, by at most 0.8 eV. The larger ones among them had had about 50 to 65 starts on PET-MAD, where later ones have 112."], "first_starts_that_became_something_else_on_PET-MAD": {"cyclo[CH(CH3)CH2N(CH3)2SiH3O]*": 35, "cyclo[CH(CH3)CH2N(CH3)2SiH2O]* + H*": 8, "cyclo[CH(CH3)CH2N(CH3)2SiHO]* + 2 H*": 4, "SiH2OCH(CH2N(CH3)2)(CH3)* + H*": 1}, "adsorption_energy_eV": {"reaction": "SiH3OCH(CH2N(CH3)2)(CH3)(g) → SiH3OCH(CH2N(CH3)2)(CH3)*", "rev-vdW-DF2": -1.62, "r²SCAN+rVV10": -2.01, "optB88-vdW": -1.51, "RPBE": 0.3, "range": "2.31 eV, 170% of their mean size (0.50 eV without RPBE)", "signs": "differ, but only by RPBE's"}, "formation_energy_eV": {"reaction": "5 CH4(g) + NH3(g) + H2O(g) + SiH4(g) → SiH3OCH(CH2N(CH3)2)(CH3)* + 7 H2(g)", "rev-vdW-DF2": 2.2, "r²SCAN+rVV10": 2.35, "optB88-vdW": 2.22, "RPBE": 5.56, "range": "3.36 eV, 109% of their mean size (0.15 eV without RPBE)", "signs": "agree"}, "desorption": {"about": "Whole, by detailed balance with an ideal gas, assuming that every collision sticks with no barrier, on 15 sites a nm². It may react sooner. The adsorbate's atoms vibrate harmonically on a rigid slab, with imaginary modes and those under 50 cm⁻¹ raised to that, which understates the entropy of what is loosely bound.", "°C": [200, 300, 400], "rev-vdW-DF2_zero_point_change_on_adsorbing_eV": -0.03, "free_energy_of_adsorption_at_10_Pa_eV": {"rev-vdW-DF2": [-0.12, 0.2, 0.51], "r²SCAN+rVV10": [-0.51, -0.19, 0.12], "optB88-vdW": [-0.01, 0.31, 0.62]}, "log10_rate_constant_per_s": {"rev-vdW-DF2": [2.6, 5.5, 7.6], "r²SCAN+rVV10": [-1.6, 2.1, 4.7], "optB88-vdW": [3.7, 6.5, 8.4], "range": [5.3, 4.4, 3.7]}, "unbound_at_this_structure_or_too_weakly_bound_for_a_rate_in": ["RPBE"]}, "in_rev-vdW-DF2": {"bonded": "N to 1 Si; O to 1 Si; Si to 2 Ni and 1 Si; H to 1 Ni (×2)", "bonds_to_the_slab_Å": {"N10–Si(s)": [2.19], "O19–Si(s)": [1.96], "Si20–Ni(s)": [2.18, 2.36], "Si20–Si(s)": [2.85], "H21–Ni(s)": [1.66], "H23–Ni(s)": [1.6]}, "own_bonds_Å": {"C1–C5": 1.52, "C5–C7": 1.52, "C7–N10": 1.51, "N10–C11": 1.49, "N10–C15": 1.48, "C5–O19": 1.47, "O19–Si20": 1.8, "Si20–H21": 1.64, "Si20–H22": 1.5, "Si20–H23": 1.75}, "bader_charge_e": -0.29, "bader_charges_e": {"C1": 0.02, "C5": 0.43, "C7": 0.24, "N10": -1.04, "C11": 0.27, "C15": 0.27, "O19": -1.39, "Si20": 2.2}, "work_function_eV": {"clean": 5.01, "with_it": 3.27}, "d_band_centre_of_the_bonded_atoms_when_clean_eV": -1.77, "largest_move_of_a_slab_atom_Å": 0.28, "wavenumbers_cm-1": "73 79 101 132 138 170 200 216 219 237 251 292 308 327 337 345 420 440 460 469 493 522 578 611 772 781 799 880 898 961 970 997 1026 1068 1076 1109 1150 1158 1205 1231 1261 1295 1330 1360 1370 1377 1397 1412 1414 1423 1435 1438 1440 1442 1443 1545 2109 2809 2880 2913 2939 2943 2955 2960 2996 3001 3016 3023 3026", "poses_and_their_eV_above_it_on_the_structures_mesh": [["N to 1 Si; O to 1 Si; Si to 2 Ni and 1 Si; H to 1 Ni (×2)", 0.0], ["O to 1 Si; Si to 2 Ni and 1 Si; H to 1 Ni (×2)", 0.01], ["N to 1 Ni; O to 1 Si; Si to 2 Ni; H to 1 Ni", 0.06], ["N to 1 Si; O to 1 Si; Si to 1 Ni and 1 Si; H to 1 Ni", 0.06], ["O to 1 Si; Si to 2 Ni and 1 Si; H to 1 Ni (×2)", 0.16]], "structure_Å": "C1 0.00 0.00 3.51; H2 0.74 -0.79 3.70; H3 -0.45 0.28 4.48; H4 -0.78 -0.41 2.86; C5 0.66 1.22 2.88; H6 1.40 1.65 3.57; C7 -0.43 2.23 2.53; H8 -1.06 2.29 3.42; H9 -1.07 1.83 1.72; N10 -0.06 3.65 2.15; C11 -1.00 4.57 2.85; H12 -2.03 4.30 2.58; H13 -0.81 5.60 2.52; H14 -0.85 4.49 3.94; C15 1.32 4.02 2.55; H16 1.46 3.89 3.64; H17 1.49 5.07 2.29; H18 2.06 3.41 2.00; O19 1.43 0.78 1.70; Si20 2.90 -0.25 1.80; H21 2.32 -1.78 1.66; H22 3.17 -0.27 3.27; H23 4.10 0.98 1.49; Si(s) -0.55 4.02 0.05; Si(s) 1.66 1.45 -0.13; Ni(s) 3.06 -1.96 0.18; Ni(s) 3.81 0.55 -0.02"}, "run_times": ["a search for a fragment's poses with the learned potential PET-MAD (103 atoms): 1,692 s on 16 vCPUs (AMD EPYC).", "relaxations with a learned potential, and not DFT (103 atoms): 39 s on one shared H100.", "rev-vdW-DF2 relaxation of a slab, 6 runs (80 to 103 atoms): 40 to 308 s each on 16 vCPUs (AMD EPYC, Intel Xeon).", "rev-vdW-DF2 single point on a slab, with a search for lower electronic states, 4 runs (80 to 103 atoms): 38 to 910 s each on 16 vCPUs (Intel Xeon).", "r²SCAN+rVV10 single point on a slab, with a search for lower electronic states, 2 runs (80 to 103 atoms): 477 to 847 s each on 16 vCPUs (Intel Xeon).", "optB88-vdW single point on a slab, with a search for lower electronic states, 2 runs (80 to 103 atoms): 35 to 69 s each on 16 vCPUs (AMD EPYC).", "RPBE single point on a slab, with a search for lower electronic states, 2 runs (80 to 103 atoms): 28 to 39 s each on 16 vCPUs (AMD EPYC).", "rev-vdW-DF2 force constants of an adsorbate by finite differences in the DFT code, 4 runs (103 atoms): 603 to 3,061 s each on 16 vCPUs (AMD EPYC, Intel Xeon)."]}